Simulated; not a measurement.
{"formula": "ScIr5", "space_group": "Cmmm", "property": "electric field gradients and quadrupole couplings", "method": {"name": "r²SCAN", "program": "dft", "known_error": "These runs use's own PAW data, which differ from the ground state's."}, "notes": ["The gradients are for atoms at rest. Vzz is the tensor's principal value of largest size. A coupling is the size of eQVzz/h, for the isotope's tabulated quadrupole moment Q (Stone, IAEA, INDC(NDS)-0833, 2021). A site's number counts its element's sites in the structure's order.", "Spin–orbit coupling is left out, which can move the gradients at and beside Ir. In our tests it moved some heavy elements' by next to nothing, and Bi's in Bi₂Se₃ by over half."], "caution": "Some of these results are doubtful; see the notes after them.", "structure": {"cell": {"a": 3.876, "b": 11.876, "c": 3.86}, "sites": [["Sc", "2a", 0, 0, 0], ["Ir", "2c", 0.5, 0, 0.5], ["Ir", "4i", 0, 0.3288, 0], ["Ir", "4j", 0, 0.1711, 0.5]], "relaxed_in": "r²SCAN", "starting_structure": "a calculated one from the Alexandria database"}, "values": {"sites": {"Sc": {"Vzz_1e21_V_per_m2": 0.36, "asymmetry": 0.47, "isotope": "45Sc", "quadrupole_coupling_size_MHz": 1.89, "highest_NQR_line_MHz": 0.396}, "Ir1": {"Vzz_1e21_V_per_m2": -8.58, "asymmetry": 0.61, "Vzz_axis": "along b", "isotope": "191Ir", "quadrupole_coupling_size_MHz": 169, "highest_NQR_line_MHz": 89.7}, "Ir2": {"Vzz_1e21_V_per_m2": -1.31, "asymmetry": 0.01, "Vzz_axis": "along c", "isotope": "191Ir", "quadrupole_coupling_size_MHz": 25.8, "highest_NQR_line_MHz": 12.9}, "Ir3": {"Vzz_1e21_V_per_m2": -3.63, "asymmetry": 0.12, "Vzz_axis": "along a", "isotope": "191Ir", "quadrupole_coupling_size_MHz": 71.6, "highest_NQR_line_MHz": 35.9}}}, "ground_state": {"method": "r²SCAN", "program": "dft", "energy_above_hull_meV_per_atom": 56, "magnetic_order": "none"}, "notes_on_the_results": {"notes": ["At Ir2, a coarser mesh of k-points changes the gradient by 6%.", "By Löwdin's projections in the DFT code, Ir1's d orbitals hold 7.95 electrons, and dxy + dx²−y² − (dxz + dyz)/2 − dz² is +0.16, with z along the axis of Vzz; Ir2's d orbitals hold 7.88 electrons, and dxy + dx²−y² − (dxz + dyz)/2 − dz² is +0.06, with z along the axis of Vzz; Ir3's d orbitals hold 7.91 electrons, and dxy + dx²−y² − (dxz + dyz)/2 − dz² is +0.05, with z along the axis of Vzz. These counts move charge from anions to cations, so they compare only between sites with like neighbours, and to about 0.03 electron. A positive imbalance makes Vzz more positive, but uneven p orbitals, which aren't counted, often outweigh it.", "The gradient at Ir1, Ir2 and Ir3 is less sure than the known error says.", "At Sc, a coarser mesh of k-points may change the gradient by up to a quarter, or by 0.04 × 10²¹ V/m² where it is small."]}, "run_times": {"this_property": ["r²SCAN single point with electric field gradients (6 atoms, 4,500 k-points): 87 s on 4 vCPUs (Intel Xeon).", "r²SCAN single point with electric field gradients on a coarser k-mesh as a check (6 atoms, 2,112 k-points): 52 s on 4 vCPUs (Intel Xeon).", "r²SCAN single point (6 atoms, 972 k-points): 25 s on 4 vCPUs (AMD EPYC).", "Together these used 11 vCPU-minutes."]}}